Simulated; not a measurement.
{"formula": "BaAu2Bi2", "space_group": "P4/nmm", "property": "Bader charges", "method": {"name": "r²SCAN+rVV10, with Bader's analysis of the density", "program": "our DFT code", "known_error": "In our tests on over 100 crystals, our DFT code's and VASP's mean charges of an element differed by 0.01 e in the median, and by about 0.3 e at most, in perchlorates, where our DFT code's match a calculation with all the electrons."}, "notes": ["Sites are numbered by element in the order of the structure's list, and are given only where an element's atoms differ by 0.05 e or more.", "A Bader charge is not an oxidation state: in a salt it's usually smaller, and in an alloy it also counts how the atoms share the space.", "Our own script averages the atoms' charges, and gives any maximum of the density on a bond between two like atoms of a non-metal or metalloid to those atoms.", "Electrons between the atoms, as in an electride, count as an atom's unless the density has a maximum there.", "The values leave out spin–orbit coupling."], "values": {"mean_charges_e": {"Ba": 1.34, "Au": -0.77, "Bi": 0.1}, "charges_of_unlike_sites_e": {"Au1": -0.7, "Au2": -0.85}, "mean_basin_volumes_Å3": {"Ba": 28.5, "Au": 27.9, "Bi": 29.2}}, "structure": {"origin_choice": 2, "cell": {"a": 5.019, "c": 11.336}, "sites": [["Ba", "2c", 0.25, 0.25, 0.2343], ["Au", "2a", 0.75, 0.25, 0], ["Au", "2c", 0.25, 0.25, 0.6313], ["Bi", "2b", 0.75, 0.25, 0.5], ["Bi", "2c", 0.25, 0.25, 0.8753]], "relaxed_in": "r²SCAN+rVV10", "starting_structure": "a calculated one from the Open Quantum Materials Database"}, "ground_state": {"method": "r²SCAN+rVV10", "program": "our DFT code", "energy_above_hull_meV_per_atom": 12, "magnetic_order": "none"}, "notes_on_the_results": {"notes": ["The remaining notes are on the crystal's structure and ground state.", "The crystal lies 12 meV per atom above another structure of this formula, one built by analogy in space group P2_1/m."]}, "run_times": {"this_property": ["Our DFT code, r²SCAN+rVV10 single point with Bader charges (10 atoms, 294 k-points): 25 s on 4 vCPUs (AMD EPYC)."]}}